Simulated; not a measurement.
{"formula": "Sc4Ge3", "space_group": "I-43d", "property": "Bader charges", "method": {"name": "r²SCAN, with Bader's analysis of the density", "program": "our DFT code", "known_error": "In our tests on over 100 crystals, our DFT code's and VASP's mean charges of an element differed by 0.01 e in the median, and by about 0.3 e at most, in perchlorates, where our DFT code's match a calculation with all the electrons."}, "notes": ["A Bader charge is not an oxidation state: in a salt it's usually smaller, and in an alloy it also counts how the atoms share the space.", "Our own script averages the atoms' charges, and gives any maximum of the density on a bond between two like atoms of a non-metal or metalloid to those atoms.", "Electrons between the atoms, as in an electride, count as an atom's unless the density has a maximum there."], "caution": "The crystal's structure or ground state is in some doubt; see the notes after the results.", "structure": {"cell": {"a": 8.256}, "sites": [["Sc", "16c", 0.0681, 0.0681, 0.0681], ["Ge", "12a", 0.375, 0, 0.25]], "relaxed_in": "r²SCAN", "starting_structure": "a calculated one from the Open Quantum Materials Database"}, "values": {"mean_charges_e": {"Sc": 1.51, "Ge": -2.02}, "mean_basin_volumes_Å3": {"Sc": 12.0, "Ge": 30.9}}, "ground_state": {"method": "r²SCAN", "program": "our DFT code", "energy_above_hull_meV_per_atom": 0, "magnetic_order": "none"}, "notes_on_the_results": {"notes": ["The remaining notes are on the crystal's structure and ground state.", "The ground state's bands, in r²SCAN, touch or overlap only slightly, and that functional can close a real gap."]}, "run_times": {"this_property": ["Our DFT code, r²SCAN single point with Bader charges (14 atoms, 7×7×7 k-mesh): 25 s on 4 vCPUs (AMD EPYC)."]}}